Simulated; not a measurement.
{"formula": "K3UCl6", "space_group": "P2_1/c", "property": "electric field gradients and quadrupole couplings", "method": {"name": "r²SCAN+U (U = 1 eV on uranium)", "program": "dft", "known_error": "In our tests on 74 crystals, none a known magnet or with a U, 83 quadrupole couplings lay typically 10% from the measured ones, but small ones can be far off, and in four salts with nearly degenerate d orbitals Fe's Mössbauer splittings were mostly 1.6 to 3 times too large."}, "notes": ["The gradients are for atoms at rest. Vzz is the tensor's principal value of largest size. A coupling is the size of eQVzz/h, for the isotope's tabulated quadrupole moment Q (Stone, IAEA, INDC(NDS)-0833, 2021). A site's number counts its element's sites in the structure's order.", "Spin–orbit coupling is left out, which can move the gradients at and beside U. In our tests it moved some heavy elements' by next to nothing, and Bi's in Bi₂Se₃ by over half.", "The gradients are those of the magnetic state, whose order, uneven filling of the orbitals or slight distortion can give a site a gradient or an asymmetry that the structure's symmetry forbids. Where it makes a site's atoms differ, the largest is given. An NQR line leaves out the hyperfine field of that order, which would split it.", "The remaining notes are on the crystal's structure and ground state.", "The ground state's moments on uranium are the spins alone, without the orbital moments that spin–orbit coupling brings. The real moments on uranium, and their order, may be quite different, or they may vanish.", "In our tests on UO₂, CeO₂ and CeF₃, the gap in r²SCAN+U was about 1 to 3 eV too narrow (against the measured gaps in Chen and Kaltsoyannis, J. Phys. Chem. C 126, 11426, 2022; Lukens et al., Chemical Science, 2023; and Itoh et al., Journal of Luminescence, 2009).", "With spin–orbit coupling a gap in r²SCAN+U is usually too narrow, so it needn't be nearer the real one than the gap without.", "r²SCAN+U can choose the wrong magnetic order, or give one to a crystal that really has none."], "caution": "The crystal's structure or ground state is in some doubt; see the notes after the results.", "values": {"sites": {"K1": {"Vzz_1e21_V_per_m2": -0.7, "asymmetry": 0.41, "isotope": "39K", "quadrupole_coupling_size_MHz": 1.02, "highest_NQR_line_MHz": 0.524}, "K2": {"Vzz_1e21_V_per_m2": 1.14, "asymmetry": 0.78, "isotope": "39K", "quadrupole_coupling_size_MHz": 1.65, "highest_NQR_line_MHz": 0.907}, "U": {"Vzz_1e21_V_per_m2": null}, "Cl1": {"Vzz_1e21_V_per_m2": 2.14, "asymmetry": 0.6, "Vzz_axis": "towards a neighbouring U", "isotope": "35Cl", "quadrupole_coupling_size_MHz": 4.22, "highest_NQR_line_MHz": 2.24}, "Cl2": {"Vzz_1e21_V_per_m2": 3.12, "asymmetry": 0.5, "Vzz_axis": "towards a neighbouring U", "isotope": "35Cl", "quadrupole_coupling_size_MHz": 6.17, "highest_NQR_line_MHz": 3.21}, "Cl3": {"Vzz_1e21_V_per_m2": 2.41, "asymmetry": 0.7, "Vzz_axis": "towards a neighbouring U", "isotope": "35Cl", "quadrupole_coupling_size_MHz": 4.77, "highest_NQR_line_MHz": 2.57}}}, "structure": {"cell": {"a": 7.494, "b": 8.048, "c": 12.875, "beta": 123.13}, "sites": [["K", "2a", 0, 0, 0], ["K", "4e", 0.2096, 0.0772, 0.7395], ["U", "2d", 0.5, 0, 0.5], ["Cl", "4e", 0.1424, 0.1795, 0.4416], ["Cl", "4e", 0.2464, 0.7161, 0.4173], ["Cl", "4e", 0.4035, 0.0665, 0.2632]], "relaxed_in": "r²SCAN+U (U = 1 eV on uranium)", "starting_structure": "a calculated one from the Alexandria database"}, "ground_state": {"method": "r²SCAN+U", "program": "dft", "energy_above_hull_meV_per_atom": 25, "magnetic_order": "ferromagnetic", "kind_of_order_is_decided_in_this_method": false}, "notes_on_the_results": {"notes": ["In 10²¹ V/m², Vzz comes out as +5.01 (asymmetry 0.62) at U. That isn't given as a value, since the f shell may be partly filled, and this calculation can't be relied on for which of its orbitals are filled.", "By Löwdin's projections, Cl1's p orbital along the axis of Vzz holds 1.82 electrons, and the two across it 1.89 each on average; Cl2's p orbital along the axis of Vzz holds 1.81 electrons, and the two across it 1.90 each on average; Cl3's p orbital along the axis of Vzz holds 1.82 electrons, and the two across it 1.90 each on average. These counts move charge from anions to cations, so they compare only between sites with like neighbours, and to about 0.03 electron. In our tests an imbalance of under 0.2 electron followed the gradient poorly.", "The remaining notes are on the crystal's structure and ground state.", "The magnetic order is undecided, since the lowest states are too close to rank with confidence. The spins lie 7.5 Å or more apart and hardly couple, so they would be paramagnetic at all but the lowest temperatures.", "The electrons with a U may settle in several states, and this is the lowest that a search found in this cell."]}, "run_times": {"this_property": ["r²SCAN+U single point with electric field gradients (20 atoms, 72 k-points, spin-polarised): 69 s on 16 vCPUs (Intel Xeon).", "r²SCAN+U single point (20 atoms, 72 k-points, spin-polarised): 47 s on 16 vCPUs (Intel Xeon).", "Together these used 31 vCPU-minutes."]}}